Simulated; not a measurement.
{"property": "adsorption energy", "adsorbate": "ZrCp(NMe2)3", "adsorbate_name": "(cyclopentadienyl)tris(dimethylamido)zirconium", "adsorbate_formula": "C11H23N3Zr", "surface": "a free monolayer of WS₂", "series": ["Adsorption of compounds of Zr on a free monolayer of WS₂, changing the ligands", "Adsorption of ZrCp(NMe2)3 on layered materials, changing the material"], "definition": "The energy of the slab with one adsorbate, less those of the relaxed clean slab and the free adsorbate, so that a negative one means binding. It has no zero-point, thermal or spin–orbit term.", "method": "Plane-wave PAW DFT, with a dipole correction and Gaussian smearing of 0.01 eV, extrapolated to none. r²SCAN+rVV10 relaxed the slabs at a cutoff of 570 eV with a shifted 2×2 mesh. rev-vdW-DF2, RPBE-D3, HSE06-D3 and ωB97M-V are self-consistent single points on those structures, at 510 eV (570 for ωB97M-V). D3 is the dftd3 library's, with zero damping for RPBE and Becke–Johnson damping for HSE06. The free adsorbate is in a box, at Γ, relaxed from a conformer that the learned potential OrbMol chose. The DFT code's cutoffs are the middle of a smooth edge, and its single points have its search for lower electronic states. The slab's runs have no spin, and that with the adsorbate was tested for a magnetic state.", "slab": "The sheet has the bulk crystal's lattice, and one atom is held so that it can't drift. Its cell has 32 S and 16 W, and one adsorbate on one side, which is 0.72 per nm².", "search": "The learned potential PET-MAD with D3 and another learned potential proposed poses from 240 starts and 48 further moves. DFT took a few steps in 14 trials, and went on to relax 4. The search was for the whole molecule, and didn't look for its reactions, whose products may lie much lower. A further search with PET-MAD, from 80 more starts, let the molecule's ligands slip on its metal, and DFT's trials include its best whole poses. Starts were put in contact, so a barrier may lie between the gas and a structure here.", "known_errors": "Against 9 measured energies of hydrocarbons, N₂ and CO on graphite or graphene, r²SCAN+rVV10 passed our check. It missed them by 0.01 eV on average (3% of their mean), and changes between like cases by 0.02 eV (7%). The other methods' errors in the energies were 6% in rev-vdW-DF2 and 6% in RPBE-D3. None of those adsorbates had Zr, so this case counts as unchecked. In 76 adsorptions of molecules on silicon and, less often, its oxide and nitride, mostly weak ones, the mean differences from our values corrected to CCSD(T) were 8% (0.05 eV) for r²SCAN+rVV10, 10% for rev-vdW-DF2, 12% for ωB97M-V, 15% for RPBE-D3 and 17% for HSE06-D3. In 70 random cases, two searches that were at least as thorough as this one differed by over 0.05 eV in five (by up to 1.2 eV, or about 50%), and in a sixth only one of them found a minimum with the molecule whole. So a lower structure is missed in a few per cent or more. In 25 cases, 1.3 to 2 times the area moved the energy by 0.02 eV on average (1%), and 0.19 at most. In 27 cases on nine crystalline faces, a slab half as thick again moved it by 0.01 eV on average (1%) and 0.08 at most, but on rutile TiO₂(110) the thickness moved it by up to 0.3 eV (12%).", "adsorption_energy_eV": {"r²SCAN+rVV10": -0.75, "rev-vdW-DF2": -0.71, "RPBE-D3": -0.87, "HSE06-D3": -1.13, "ωB97M-V": -0.92}, "agreement": "The 5 functionals agree on the sign. They span 0.42 eV, or 56% of r²SCAN+rVV10's value.", "log10_of_the_desorption_rate_per_s": {"about": "Only an estimate, which takes the binding energy for the barrier. Its prefactor of 1e16 per second is assumed, and could be off by two or three powers of ten. Each 0.1 eV of error in the energy is about another, and r²SCAN+rVV10 mostly binds too strongly, so the true rate is probably higher, and may lie outside the range. A reaction may come first.", "150 °C": {"r²SCAN+rVV10": 7, "range_over_the_functionals": [3, 8]}, "300 °C": {"r²SCAN+rVV10": 9, "range_over_the_functionals": [6, 10]}}, "in_r²SCAN+rVV10": {"geometry": {"about": "A bond here is a distance within 0.4 Å of the sum of two covalent radii, or 0.3 Å with H.", "binding": "No atom of it is within bonding distance of the surface, and it has no ordinary hydrogen bond.", "pair_that_comes_nearest_to_a_bond_ang": {"adsorbate H to surface S": 2.76}, "height_of_its_lowest_C_over_the_outermost_S_ang": 3.16, "its_most_changed_bonds_free_and_adsorbed_ang": {"Zr–C": [[2.588, 2.539], [2.561, 2.512], [2.567, 2.586], [2.585, 2.587]], "Zr–N": [[2.061, 2.087], [2.061, 2.073], [2.073, 2.067]]}, "largest_move_in_the_slab_but_for_H_ang": {"S": 0.01}, "shortest_distance_to_its_periodic_images_ang": 5.03}, "parts_of_the_energy_eV": {"straining_the_slab": 0.0, "straining_the_adsorbate": 0.04, "between_its_periodic_images_without_the_slab": -0.01, "joining_the_two_in_those_shapes": -0.78}, "rVV10's_term_within_the_whole_eV": -0.64, "bader_charges_e": {"net_on_the_adsorbate's_atoms": 0.02}, "dipole_of_the_free_adsorbate_debye": 0.41, "shift_of_the_vacuum_level_on_adsorption_eV": -0.17, "structure": {"about": "In Å, from the slab's nearest atom, with z along the outward normal.", "cell_ang": [[12.682, 0.0, 0.0], [-6.341, 10.983, 0.0], [0.0, 0.0, 27.0]], "adsorbate": ["Zr -0.58 3.73 4.42", "C -3.10 3.82 4.67", "C -2.87 4.30 3.35", "C -2.17 5.52 3.45", "C -1.98 5.81 4.82", "C -2.56 4.76 5.58", "H -3.60 2.90 4.93", "H -3.16 3.80 2.44", "H -1.84 6.12 2.62", "H -1.46 6.67 5.23", "H -2.57 4.68 6.65", "C 0.36 0.87 3.99", "N -0.76 1.76 3.75", "C -1.84 1.01 3.16", "H 0.05 -0.02 4.55", "H 0.81 0.51 3.05", "H 1.14 1.36 4.58", "H -2.21 0.23 3.85", "H -1.53 0.50 2.24", "H -2.69 1.65 2.91", "C 1.17 4.24 6.99", "N 0.27 3.36 6.27", "C -0.30 2.36 7.14", "H 0.66 4.77 7.81", "H 2.00 3.67 7.44", "H 1.59 4.98 6.32", "H 0.49 1.73 7.59", "H -0.86 2.80 7.98", "H -0.98 1.70 6.59", "C 2.21 4.10 3.47", "N 0.98 4.85 3.62", "C 1.19 6.24 3.32", "H 2.99 4.47 4.16", "H 2.61 4.18 2.45", "H 2.07 3.04 3.68", "H 1.93 6.69 4.01", "H 1.59 6.38 2.31", "H 0.27 6.82 3.40"], "nearest_atoms_of_the_slab": ["S 0.00 0.00 0.00", "S -3.18 0.00 0.00", "S 3.17 5.50 0.00", "S 0.00 5.49 0.01", "S 1.58 8.24 0.00", "S -3.18 5.50 0.00", "S 1.58 2.75 0.01", "S -1.59 2.75 0.01", "S -4.76 2.75 0.00", "S -1.59 8.24 0.01", "S 4.75 2.75 0.01", "W -1.59 0.92 -1.56", "W 1.58 6.41 -1.56", "S 3.17 0.00 0.01"]}}, "orbital_levels_from_the_vacuum_eV": {"about": "A thin slab's edges differ from a thick crystal's, and may be those of either face. An empty level within 1.2 eV of the vacuum is left out.", "r²SCAN+rVV10": {"clean_slab_over_the_whole_zone": {"highest_filled": -5.95, "lowest_empty": -3.98}, "free_adsorbate": {"highest_filled": -4.51}, "clean_slab_on_the_mesh": {"highest_filled": -6.01, "lowest_empty": -3.9}, "with_the_adsorbate_on_the_mesh": {"highest_filled": -4.67, "lowest_empty": -3.73, "shares_of_those_on_the_adsorbate": [0.99, 0.0]}}, "HSE06": {"clean_slab_over_the_whole_zone": {"highest_filled": -6.12, "lowest_empty": -3.79}, "free_adsorbate": {"highest_filled": -5.11}, "clean_slab_on_the_mesh": {"highest_filled": -6.19, "lowest_empty": -3.69}, "with_the_adsorbate_on_the_mesh": {"highest_filled": -5.24, "lowest_empty": -3.6, "shares_of_those_on_the_adsorbate": [0.99, 0.0]}}}, "runs_below": "They are those on the slab with its adsorbate, and any that ran out of memory. The references' had like inputs, and are left out with their warnings. The first steps were stopped after six on purpose, which the DFT code can call a failure.", "run_times": ["run in the DFT code that needed more memory, 5 runs: 65 to 825 s each on 8 vCPUs (AMD EPYC, Intel Xeon).", "relaxations with a learned potential, and not DFT (86 atoms): 94 s on one shared H100.", "search for poses with the learned potential PET-MAD-S 1.6.0 and D3, 2 runs (86 atoms): 1,095 to 1,589 s each on 16 vCPUs (Intel Xeon).", "r²SCAN+rVV10 first steps from several poses in the DFT code, 4 runs (86 atoms): 677 to 1,727 s each on 8 vCPUs (Intel Xeon).", "r²SCAN+rVV10 relaxation, 5 runs (86 atoms): 51 to 563 s each on 8 vCPUs (AMD EPYC, Intel Xeon).", "r²SCAN+rVV10 single point, 2 runs (86 atoms): 447 to 1,254 s each on 16 vCPUs (Intel Xeon).", "rev-vdW-DF2 and RPBE single points (86 atoms): 132 s on 8 vCPUs (Intel Xeon).", "HSE06 single point (86 atoms): 1,128 s on 16 vCPUs (Intel Xeon).", "ωB97M-V single point (86 atoms): 2,073 s on 16 vCPUs (AMD EPYC)."]}